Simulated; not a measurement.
{"formula": "Pu2Pt2In", "space_group": "P4/mbm", "property": "surface energy and work function", "of": {"face": "(2 0 1)", "termination": "Pt, with Pu at 0.31 Å beneath it as cut"}, "method": {"name": "r²SCAN on a slab", "program": "dft", "known_error": "In our r²SCAN tests on four faces of Fe and Ni, work functions were 0.25 to 1.0 eV too low, and Fe's mean surface energy matched measurement; other magnets' are untested."}, "notes": ["The slab was started in the crystal's magnetic order, and no other was tried at the face.", "Its f electrons can settle in other orbitals than the crystal's, which isn't checked directly. In our tests that moved a metal's surface energy by about 0.1 J/m², and made an oxide's far too high.", "The surface stress is rough: in our test on one face of a metal, it went from 0.8 to 1.9 N/m with the mesh and the thickness.", "The moments are sizes, for each element's outermost atoms, however deep those lie. Each is within a sphere whose radius is about 0.4 of its atom's shortest bond, so a change in that bond at the face changes the value by that alone.", "The cut breaks 14.3 Pu–Pt (2.87 to 3.07 Å), 9.6 Pu–In (3.43 to 3.44 Å) and 4.8 Pt–In (3.02 Å) bonds per nm², for the two new faces together.", "The slab is bare and stoichiometric. A learned potential (PET-OMat) chose its cut and starting positions, from which r²SCAN relaxed it. A reconstruction may have been missed, and no other thickness was tried.", "The values leave out spin–orbit coupling.", "The remaining notes are on the crystal's structure and ground state.", "A partly filled 5f shell has several states in r²SCAN, and a calculation can end in one that is up to 0.1 eV per atom above the lowest, with another gap and another ranking of the magnetic orders. In our tests, r²SCAN's volumes for metals with moments on plutonium ran from 6% too small to 10% too large.", "The ground state's moments on plutonium are the spins alone, without the orbital moments that spin–orbit coupling brings. The real moments on plutonium, and their order, may be quite different, and in many such metals they vanish.", "DFT can miss strong correlation in the 5f bands of plutonium, so the real states at the Fermi level may be quite different.", "r²SCAN can give a metal moments that are too large, or that the real one lacks, and can choose the wrong order."], "caution": "The crystal's structure or ground state is in some doubt; see the notes after the results.", "structure": {"cell": {"a": 7.718, "c": 3.827}, "sites": [["Pu", "4g", 0.1737, 0.6737, 0], ["Pt", "4h", 0.3697, 0.8697, 0.5], ["In", "2b", 0, 0, 0.5]], "relaxed_in": "r²SCAN", "starting_structure": "a calculated one from the Materials Project", "slab": {"atoms": 40, "thickness_A": 10.9, "surface_cell": {"a": 7.68, "b": 10.9, "gamma": 90.0}}}, "values": {"surface_energy_J_per_m2": 1.04, "work_function_eV": 3.3, "tensile_surface_stress_averaged_over_directions_N_per_m": 0.7, "outer_atoms_move_out_from_slab_middle_A": {"Pt": -0.28}, "moment_within_spheres_of_topmost_atoms_μB": {"Pu": 4.93}, "their_moment_within_spheres_in_the_crystal_μB": {"Pu": 4.8}}, "ground_state": {"method": "r²SCAN", "program": "dft", "energy_above_hull_meV_per_atom": 1, "magnetic_order": "antiferromagnetic"}, "notes_on_the_results": {"notes": ["The remaining notes are on the crystal's structure and ground state.", "In its magnetic order, a distortion strains the crystal by up to 0.5% and shifts atoms by up to 0.02 Å, which is averaged out in the structure that is given.", "Spin–orbit coupling takes the ground state's density of states at the Fermi level from 1.02 to 1.67 per eV per atom. So large a change may come from a sharp peak, and is then unreliable."]}, "run_times": {"this_property": ["The learned potential PET-OMat, first guess at the structure, which DFT may not use (20 atoms): 10 s on 4 vCPUs (Intel Xeon).", "The learned potential PET-OMat, screening and relaxations of candidate slabs, 3 runs (at most 96 atoms): from 41 s (1 face) to 3.1 min (9 faces) on 16 vCPUs, summing to 5.3 min.", "r²SCAN relaxation in a fixed cell (40 atoms, 20 k-points, spin-polarised, cell with vacuum, 6 steps): 3.3 h on 16 vCPUs (Intel Xeon).", "r²SCAN relaxation in a fixed cell, 4 runs (spin-polarised, cell with vacuum): from 61 min (80 atoms, 15 k-points, 5 steps) to 3.8 h (40 atoms, 20 k-points, 4 steps) on 32 vCPUs, summing to 11 h.", "r²SCAN single point, 3 runs (spin-polarised): from 13 min (20 atoms, 480 k-points) to 1.9 h (40 atoms, 40 k-points, cell with vacuum) on 16 vCPUs (Intel Xeon), summing to 2.3 h.", "r²SCAN single point, 3 runs (40 atoms, 40 k-points, spin-polarised, cell with vacuum): 1.9 to 2.5 h each on 32 vCPUs (Intel Xeon), summing to 6.5 h.", "r²SCAN relaxation in a fixed cell, with its SCF unconverged, 4 runs (40 atoms, spin-polarised, cell with vacuum): from 59 min (20 k-points) to 2.6 h (20 k-points, 3 steps) on 16 vCPUs (Intel Xeon), summing to 5.7 h.", "r²SCAN relaxation in a fixed cell, unfinished (40 atoms, 25 k-points, spin-polarised, cell with vacuum): 5.0 h on 32 vCPUs (Intel Xeon).", "r²SCAN single point, with its SCF unconverged, 2 runs (80 atoms, 32 k-points, spin-polarised, cell with vacuum): 84 min to 2.9 h each on 32 vCPUs (Intel Xeon).", "r²SCAN single point, with its SCF unconverged, 3 runs (40 atoms, 40 k-points, spin-polarised, cell with vacuum): 87 min to 3.0 h each on 16 vCPUs (Intel Xeon), summing to 6.4 h.", "r²SCAN single point, out of memory (80 atoms, 32 k-points, spin-polarised, cell with vacuum): 4 s on 32 vCPUs (Intel Xeon).", "Together these used 1153 vCPU-hours.", "These runs were for 6 cuts of its faces together."]}}